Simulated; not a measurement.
{"step": "CoCl2* → CoCl* + Cl*", "covered_by": "CH3*, 8 in the cell, or 6.8 a nm²", "face": "CoSi(100)", "about": "Part of a network of reactions for the thermal atomic layer deposition of CoSi on itself. The slab was cut from the crystal at rev-vdW-DF2's lattice (a = 4.419 Å), and is 7.5 Å thick, with its lowest 50% of atoms held and Co and Si outermost. In rev-vdW-DF2 it had the lowest surface energy, by only 1 to 3%, of 29 endings of 6 low-index faces that aren't polar, each in its smallest cell, at chemical potentials midway between those of the film's equilibria with its two neighbouring solids. In rev-vdW-DF2's tests of this slab with Cl, CO and an adatom, a finer k-mesh than the energies' moved an energy of adsorption by up to 0.008 eV (0.5%), a wider cell (where the site was the same) by 0.005 eV (0.3%), and more held layers by 0.01 eV (0.7%), where the percentages are of those energies' mean size. The clean slab has no moment in rev-vdW-DF2, but r²SCAN+rVV10 has a magnetic state that is 20 meV an atom lower, which isn't used.", "method": "Plane-wave PAW DFT in our DFT code. rev-vdW-DF2 made the structures and vibrations, from starts that learned potentials proposed, and r²SCAN+rVV10, optB88-vdW and RPBE are single points on those structures. optB88-vdW is close kin to rev-vdW-DF2, so their agreement shows little. RPBE has no dispersion, so it binds large fragments too weakly, to the slab and to each other. A star marks what is adsorbed. Energies are electronic, with no zero-point energy unless they say so. PET-MAD ran with D3 dispersion. The slab is Co48Si48, with its lowest 48 atoms held, in a cell of 1.17 nm² by 25 Å, with a dipole correction. Its k-mesh is 2×2 shifted for structures and 3×3 for energies, which are extrapolated from a Gaussian smearing of 0.2 eV. Each energy had a search for lower electronic states. rev-vdW-DF2's also tested for a magnet, and the other methods have spin only where it found one. In a bond or a structure the slab's atoms are marked (s) and the layer's (l), and z is from the slab's highest atom under the layer alone. Atoms count as bonded within 1.22 times the sum of their covalent radii plus 0.1 Å, and hollows of different stacking aren't told apart. Wavenumbers are with the slab held still, so by the reduced mass the stretch of a bond to one of its atoms is too low, by up to about half where that atom is much the lighter. The layer is held still too, so the stretch of a heavy atom's bond to one of its light atoms can be several times too low. The layer's copies are spectators, and whatever the equation names is added to them. Every structure has that same count, which stay whole on the slab but are arranged anew, and its energy is taken against the layer alone, as its own search arranged it, which needn't be the lowest way. What is added can squeeze the spectators into the rest of a small cell, which can cost more than on a wide face at this coverage. Only a metal atom that is added, bare or in a complex, may bond to spectators, and not if one of its ligands is their like. Any other bond to one counts as another species, and so as another step. Whether such a layer would form, or last at a process's temperature, isn't tested here. Each reactant and product is at its lowest found, in a cell of its own with the whole layer. But CoCl2* was sought by landing the free molecule, so a lower form may lie behind a barrier. A path may pass through such a form, and the values still count from the given one.", "the_layer_alone_in_rev-vdW-DF2": {"copies_by_their_bonds": {"C to 1 Co and 1 Si; H to 1 Co": 4, "C to 1 Co": 2, "C to 1 Si": 2}}, "search": "The learned potential PET-MAD began 18 scans and 40 guesses with the bonds half made, tried tops in 96 further arrangements of the spectators, and refined the lowest. DFT tried 2 of its lowest paths, and a lower one may exist. Moves between sites, of the spectators too, are taken to be faster than the step.", "known_errors": ["Against 15 barriers of small molecules on Ru, Rh, Ir and NiAl, derived from measurements (three are those of functionals that match molecular beams, one of them RPBE), the mean absolute error was 0.41 eV (46% of the mean size) in rev-vdW-DF2, 0.50 (55%) in r²SCAN+rVV10, 0.35 (39%) in optB88-vdW and 0.16 (18%) in RPBE. On average rev-vdW-DF2 put the 7 from the gas 0.56 eV (77%) too low, the 5 splittings on the surface 0.29 eV (31%) too low and the 3 recombinations 0.28 eV (22%) too high. In rev-vdW-DF2, 29 differences between them of over 0.2 eV (0.87 on average) were 58% off, and 86% had the right sign. So rev-vdW-DF2 missed our pass mark (0.2 eV and 25%, with differences under 50% off and 85% right in sign). RPBE met it. Trends between faces are barely tested. No measured case had a halogen, a precursor or a large ligand, or was on Mo or a silicide.", "In all 26 whole reactions that were checked against tabulated enthalpies (of metal halides, carbonyls and RuO₄), all four methods put the way from the gaseous precursor to the film too far uphill, by a mean 1.6 to 1.9 eV a molecule (47% to 57% of the mean size). Their spread doesn't show this error, and how it's shared among the steps is unknown.", "That check is of clean faces. Among spectators only two values were checked, water's binding among O on Ru and CO's barrier to burning among O on Rh (with 0.44 of a layer, against the measured 0.5), and the mean absolute error was 0.18 eV (20% of the mean size) in rev-vdW-DF2, 0.33 (37%) in r²SCAN+rVV10, 0.18 (21%) in optB88-vdW and 0.27 (30%) in RPBE. These are too few for a pass.", "A lower arrangement may exist. A fragment that is no step's reactant has seldom had such a start.", "Of 161 random states and tops on covered faces, a search twice as long from another seed found one lower by over 0.1 eV for 29 (18%), by 1.12 eV at most, and only a higher one for 25. It found one for 1 of the 2 that had none.", "In 14 random cases with no spin in the narrower cells, VASP's r²SCAN+rVV10 gave the saddles' heights over their two ends within 0.008 eV of this program's on average (1.0% of their mean size), and 0.04 eV at worst."], "outcome": "The top is a saddle that was converged on DFT's forces, with a negative curvature along its mode. DFT relaxations from its two sides gave the structures before and after it. Those could stop at 0.05 eV/Å, so either may be a shelf and no true minimum.", "top_above_the_reactants_eV": {"covered": {"rev-vdW-DF2": 0.76, "optB88-vdW": 0.73, "RPBE": 0.5}, "clean": {"rev-vdW-DF2": 0.65, "r²SCAN+rVV10": 0.76, "optB88-vdW": 0.64, "RPBE": 0.5}}, "top_above_the_free_molecule_eV": {"covered": {"rev-vdW-DF2": -1.98, "r²SCAN+rVV10": -1.09, "optB88-vdW": -2.0, "RPBE": -0.37, "range": "1.63 eV, 120% of their mean size (0.91 eV without RPBE)", "signs": "agree"}, "clean": {"rev-vdW-DF2": -3.33, "r²SCAN+rVV10": -2.68, "optB88-vdW": -3.22, "RPBE": -2.11}}, "top_above_the_products_eV": {"covered": {"rev-vdW-DF2": 0.97, "r²SCAN+rVV10": 1.17, "optB88-vdW": 0.86, "RPBE": 0.84, "range": "0.33 eV, 34% of their mean size (0.31 eV without RPBE)"}, "clean": {"rev-vdW-DF2": 0.18, "r²SCAN+rVV10": 0.17, "optB88-vdW": 0.18, "RPBE": 0.22}}, "reaction_energy_eV": {"covered": {"rev-vdW-DF2": -0.21, "r²SCAN+rVV10": -0.26, "optB88-vdW": -0.13, "RPBE": -0.33, "range": "0.20 eV, 86% of their mean size (0.13 eV without RPBE)", "signs": "agree"}, "clean": {"rev-vdW-DF2": 0.47, "r²SCAN+rVV10": 0.59, "optB88-vdW": 0.45, "RPBE": 0.29}}, "rise_of_the_top_from_the_clean_face_eV": {"rev-vdW-DF2": 1.35, "r²SCAN+rVV10": 1.6, "optB88-vdW": 1.21, "RPBE": 1.74, "range": "0.53 eV, 36% of their mean size (0.39 eV without RPBE)", "signs": "agree"}, "entrance": "PET-MAD pressed the molecule through the layer onto the slab and lifted it off in several ways, and DFT relaxed only the highest point of the lowest one or two, with the height of its centre held and springs that keep its bonds from stretching far, which can raise it. A point whose layer then moved by over 0.8 Å is passed over, so the easiest way in may be lower. It lay 4.9 Å from the slab, and at -0.62 eV against the free molecule in rev-vdW-DF2. So no clear barrier over the gas was seen, but the potential may hide one further in. The layer moved by up to 0.3 Å in that relaxation, so a point further in may lie higher.", "rates": {"about": "By transition-state theory, at kT/h over the highest in free energy of the top and the two sides, with no tunnelling, diffusion or count of equivalent paths. Where two fragments meet, a constant is per site, and is to be multiplied by both coverages. The adsorbate's atoms vibrate harmonically on a rigid slab, with imaginary modes and those under 50 cm⁻¹ raised to that, which understates the entropy of what is loosely bound. They leave out the layer's own vibrations and the entropy of its arrangements.", "°C": [200, 300, 400], "forward": {"rev-vdW-DF2_zero_point_change_to_the_top_eV": -0.03, "rev-vdW-DF2_prefactor_over_the_top_at_300_°C_per_s": "1.9e+13", "log10_rate_constant_per_s": {"rev-vdW-DF2": [5.5, 6.9, 7.8], "r²SCAN+rVV10": [3.9, 5.6, 6.7], "optB88-vdW": [5.8, 7.2, 8.1], "RPBE": [8.2, 9.1, 9.8], "range": [4.3, 3.5, 3.1], "range_without_RPBE": [1.9, 1.6, 1.4]}}, "backward": {"rev-vdW-DF2_zero_point_change_to_the_top_eV": -0.03, "rev-vdW-DF2_prefactor_over_the_top_at_300_°C_per_s": "1.9e+13", "log10_rate_constant_per_s": {"rev-vdW-DF2": [3.1, 4.9, 6.2], "r²SCAN+rVV10": [1.0, 3.2, 4.7], "optB88-vdW": [4.3, 5.9, 7.1], "RPBE": [4.6, 6.2, 7.2], "range": [3.6, 3.0, 2.5], "range_without_RPBE": [3.3, 2.7, 2.4]}}, "from_the_gas": {"about": "Of an ideal gas that is trapped at every collision, and then either leaves or takes this step, on 15 sites a nm². It assumes a free way to where the path begins, which may be a ready hole in the layer, so the real chance may be orders of magnitude lower.", "collisions_per_site_and_s_at_10_Pa": [7100.0, 6400.0, 5900.0], "log10_chance_per_collision_if_the_way_in_is_free": {"rev-vdW-DF2": [0.0, 0.0, 0.0], "r²SCAN+rVV10": [0.0, 0.0, 0.0], "optB88-vdW": [0.0, 0.0, 0.0], "RPBE": [-1.7, -2.3, -2.6], "range": [1.7, 2.3, 2.6], "range_without_RPBE": [0.0, 0.0, 0.0]}}}, "in_rev-vdW-DF2": {"apart": {"CoCl2*": "Co to 3 Co and 2 Si; Cl to 1 Co (×2)", "CoCl*": "Co to 3 Co and 2 Si; Cl to 1 Co; Co to a spectator's C", "Cl*": "Cl to 1 Co"}, "along_the_path": {"before": {"eV_against_the_top_on_the_structures_mesh": -0.12, "parting_Co1–Cl2_Å": 2.35, "bonded": "Co to 2 Co and 2 Si; Cl to 1 Co"}, "top": {"eV_against_the_top_on_the_structures_mesh": 0.0, "parting_Co1–Cl2_Å": 2.96, "bonded": "Co to 2 Co and 2 Si; Cl to 1 Co"}, "after": {"eV_against_the_top_on_the_structures_mesh": -0.23, "parting_Co1–Cl2_Å": 3.67, "bonded": "Co to 2 Co and 2 Si; Cl to 1 Co and 1 Si"}}, "at_the_top": {"bonds_to_the_slab_Å": {"Co1–Si(s)": [2.23, 2.25], "Co1–Co(s)": [2.43, 2.67], "Cl2–Co(s)": [2.23]}, "own_bonds_Å": {"Co1–Cl3": 2.14}, "bader_charge_e": -0.89, "bader_charges_e": {"Co1": 0.15, "Cl2": -0.51, "Cl3": -0.53}, "work_function_eV": {"the_layer_alone": 4.32, "with_it": 5.31}, "moment_of_the_cell_μB": 1.69, "wavenumbers_cm-1": "72i 81 104 117 125 158 177 260 382", "to_the_nearest_spectators_Å": ["Co1–H(l) 2.69", "Cl3–H(l) 2.75", "Cl2–H(l) 2.81"], "structure_Å": "Co1 0.00 0.00 0.91; Cl2 -0.30 -2.77 1.90; Cl3 -0.12 0.68 2.93; Co(s) -1.30 0.18 -1.14; Si(s) 0.93 -0.74 -1.00; Si(s) 0.30 1.93 -0.18; Co(s) -0.55 -2.34 -0.27; H(l) 2.12 -1.19 2.05; H(l) -2.32 1.79 1.71; H(l) 2.08 -4.25 2.06"}}, "doubts": ["Some of these results are doubtful; see the notes after them."], "notes_on_the_results": {"doubts": ["CoCl* has a moment, but r²SCAN+rVV10 would make the whole slab a magnet. So that method ran without spin, and its energy includes rev-vdW-DF2's change with spin, of -0.01 eV.", "CoCl* on the clean face has a moment, but r²SCAN+rVV10 would make the whole slab a magnet. So that method ran without spin, and its energy includes rev-vdW-DF2's change with spin, of -0.07 eV.", "The top has a moment, but r²SCAN+rVV10 would make the whole slab a magnet. So that method ran without spin, and its energy includes rev-vdW-DF2's change with spin, of -0.10 eV.", "The clean face's top has a moment, but r²SCAN+rVV10 would make the whole slab a magnet. So that method ran without spin, and its energy includes rev-vdW-DF2's change with spin, of -0.02 eV."]}, "run_times": ["a search for a fragment's layers with the learned potential PET-MAD (168 atoms): 8,293 s on 16 vCPUs (AMD EPYC).", "anneals by molecular dynamics, and relaxations with a learned potential, and not DFT (128 atoms): 125 s on one shared H100.", "relaxations with a learned potential, and not DFT (128 atoms): 2 s on one shared H100.", "rev-vdW-DF2 relaxation of a slab in our DFT code, 5 runs (128 atoms): 115 to 205 s each on 16 vCPUs (AMD EPYC).", "rev-vdW-DF2 single point on a slab in our DFT code, with a search for lower electronic states, 3 runs (128 to 131 atoms): 27 to 776 s each on 16 vCPUs (AMD EPYC, Intel Xeon).", "a search for a fragment's poses with the learned potential PET-MAD (99 atoms): 795 s on 16 vCPUs (AMD EPYC).", "a search for a step's saddles with the learned potential PET-MAD, 2 runs (99 to 131 atoms): 1,313 to 2,535 s each on 16 vCPUs (AMD EPYC).", "a search for a fragment's poses among spectators with the learned potential PET-MAD (131 atoms): 1,063 s on 16 vCPUs (AMD EPYC).", "rev-vdW-DF2 search for a saddle and its ends in our DFT code, with the learned potential PET-MAD choosing the steps (131 atoms): 3,675 s on 16 vCPUs (Intel Xeon).", "r²SCAN+rVV10 single point on a slab in our DFT code, with a search for lower electronic states, 2 runs (128 to 131 atoms): 182 to 519 s each on 16 vCPUs (AMD EPYC, Intel Xeon).", "optB88-vdW single point on a slab in our DFT code, with a search for lower electronic states (128 atoms): 59 s on 16 vCPUs (AMD EPYC).", "RPBE single point on a slab in our DFT code, with a search for lower electronic states (128 atoms): 68 s on 16 vCPUs (AMD EPYC).", "rev-vdW-DF2 single point on a slab in our DFT code, with a search for lower electronic states (131 atoms): 307 s on 32 vCPUs (AMD EPYC).", "optB88-vdW single point on a slab in our DFT code, with a search for lower electronic states (131 atoms): 642 s on 32 vCPUs (AMD EPYC).", "RPBE single point on a slab in our DFT code, with a search for lower electronic states (131 atoms): 765 s on 32 vCPUs (Intel Xeon).", "rev-vdW-DF2 force constants of an adsorbate by finite differences in our DFT code (131 atoms): 485 s on 16 vCPUs (AMD EPYC)."]}